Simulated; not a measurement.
{"what": "Modifying a surface, as before an etch: added HF, on Ge(110), with one H on each top Ge atom", "coverage": "6 HF molecules in the cell, which is 4.4 per nm², or 1 for each (1×1) cell of the unreconstructed face", "series": "The coverage changes, through 1, 2, 3, 4 and 6 in the cell.", "method": "Plane-wave PAW DFT in our DFT code, with a smooth cutoff centred on 570 eV, a Γ-centred 3×3 mesh, a dipole correction, and Gaussian smearing of 0.02 eV, extrapolated to zero. Slabs and gases were relaxed in r²SCAN+rVV10. RPBE, rev-vdW-DF2 and HSE06 are single points on the r²SCAN+rVV10 structures and lattice, and of those only rev-vdW-DF2 has dispersion. The cell keeps the untreated lattice, so a modified layer can be strained. Energies have no zero-point, thermal or spin–orbit terms, and none is a barrier. Each slab's energy had a search for lower electronic states, spin-polarised ones included (a lighter one in HSE06). Each gas is the lowest of a few shapes, in each functional's own lowest spin, which needn't be the measured ground state.", "starting_surface": "Ge₆₀H₂₄, over 135.8 Å². The slab was cut from the bulk crystal, with 5 atomic layers and an H-capped back. The lowest layer and its H are held.", "search": "Basin hopping with short anneals, on the learned potentials PET-MAD-XS and PET-MAD-S (1.6), which have no spin, tried 18,217 structures, with the added atoms on the surface, in its bonds and beneath it. From the lowest, 400 more were tried on another learned potential. The lowest structures on like materials, at a neighbouring coverage (after a further search), with other added elements and at a lower coverage (with whole molecules added) were also tried here, first on a learned potential. The structure shown was missed by this coverage's own search, and made by adding whole molecules to a lower coverage's lowest. The surface's own atoms could move, but none was added or lost. A structure didn't count if a molecule had come off (but for a hydride that hydrogen bonds hold), if two like added atoms had bonded, if one lay among the held atoms, or if it stood over 6 Å above the starting top. DFT calculated 24 of them and relaxed 24, with PET-MAD-S choosing the optimiser's steps. The lowest in this cell needn't be the real surface's form, nor one that it can reach.", "known_errors": "This kind's check against measurements passed for structures, and missed for energies and levels. In r²SCAN+rVV10, 25 bond lengths of adatoms on metals, Si and Ge were off by a mean 1.3% (0.03 Å), and the commonest site was right in all 30 layers, though for I on Ni(100) the lowest structure was a rebuilt one, and not the measured overlayer. It overbound H, O, Cl and I on metals by a mean 12% of the bond to the free atom (0.41 eV in 14 cases, against a mark of 8%), and by 28% in the four with a halogen. On those 14, rev-vdW-DF2 erred by 12% and RPBE by 5%. They take the lowest calculated coverage, which can be below the measured one. In r²SCAN+rVV10, eight changes of a work function, ionisation energy or electron affinity were off by a mean 38% (0.51 eV, against a mark of 25%), and 11 of 12 measured signs were right. The largest error was 87% (2.6 eV), for O on diamond, where the search found a rebuilt layer that the real surface needn't have. No binding energy was checked on a semiconductor. Against nine measured enthalpies of reactions among main-group gases, the bare electronic energies were off by a mean 2% (0.16 eV) in r²SCAN+rVV10, 8% in RPBE, 5% in rev-vdW-DF2 and 2% in HSE06. Against four of tungsten's fluorides, which also lack spin–orbit coupling, r²SCAN+rVV10 overbound by a mean 7% (0.9 eV). Removal energies haven't been checked against measurements, and aren't etch rates. They can jump by several eV between coverages, with how well the hole heals. Of about 1,600 whose remaining atoms another calculation also reached, a fifth were over 10% lower with the rest in its lowest known form. RPBE's removal energies can be far below the others'. In one test each on Si, TiN and HfO₂, relaxing the slabs in RPBE at its own volume raised them by 1, 5 and 19% (up to 0.65 eV), which closed under a fifth of that difference. A second search, twice as hard and from another seed, ended over 0.05 eV a cell above or below the first in 3 of 78 plain overlayers, and in 33 of 76 rebuilt layers. Those 33 differed by a median 3% of the mean reaction energy (0.04 eV), and four by over 10%. On the same structures and one k-point, VASP differed from our DFT code by a mean 0.7% in both 173 reaction energies (0.01 eV) and 100 removal energies (0.03 eV). Lower structures can still have been missed. A rebuilt layer's shift of levels depends on the structure that its search ended in, which all the methods share. In 76 such layers a second search moved it by a mean 22% (0.24 eV) in r²SCAN+rVV10, and by up to 2 eV, with a change of sign. It moved 78 plain overlayers' shifts by a mean 4%, and seven of those by 0.05 to 0.5 eV.", "lowest_structure_in_r²SCAN+rVV10": "Back bonds broken in the cell: 1. Added atoms that lie beneath a neighbour, other than H on N, O or a halogen: 0. Atoms other than H, N, O, S and halogens that lie over 1.2 Å from the starting places that they best match: 1 Ge (up to 1.2 Å). Still whole: 5 of the 6 HF. A whole HF that only dispersion holds didn't count, and might be lower.", "reaction_energies_eV (negative is downhill)": [{"reaction": "HF(g) → HF(surface, split or whole)", "mean_from_the_starting_surface": {"r²SCAN+rVV10": -0.37, "RPBE": -0.14, "rev-vdW-DF2": -0.33, "HSE06": -0.23}, "methods_on_its_sign": "they agree", "mean_from_4_to_6_in_the_cell": {"r²SCAN+rVV10": -0.42, "RPBE": -0.16, "rev-vdW-DF2": -0.37, "HSE06": -0.28}}], "taking_off_an_atom": {"about": "The energy to take one atom of the surface into the gas, alone or with ligands from within 5 Å. PET-MAD-S ranked up to 12 unlike atoms that have enough within that reach, mostly with only their own and the nearest others, and DFT relaxed what the easiest of those left behind. That had no further search, so each value is an upper bound on its reaction's energy in this cell. A lone atom was taken from a modified site. Bonds and moves are net changes, since a like atom can drop into the hole. Only these products were tried.", "from_the_starting_surface": [{"leaves_as": "GeH(g)", "its_unpaired_electrons_in_r²SCAN+rVV10": 1, "energy_eV": {"r²SCAN+rVV10": 5.27, "RPBE": 4.0, "rev-vdW-DF2": 4.51, "HSE06": 5.09}, "methods_on_the_sign": "they agree", "bonds_cut": {"Ge–Ge": 3}, "net_bonds_gained_by_the_rest": {"Ge–Ge": 2}, "its_ligands": "It had 1 of its 1 ligand already.", "atoms_tried": 2, "largest_move_of_the_rest_Å": 1.29, "doubts": ["Some of these results are doubtful; see the notes after them."], "notes_on_the_results": {"doubts": ["It has little or no gap in r²SCAN+rVV10, and the mesh was chosen for a slab with one."]}}], "gave_no_value": ["GeF₂", "GeF₄", "GeHF"]}, "the_modified_layer": {"about": "All in r²SCAN+rVV10, as means over each group. For the surface's own atoms, two numbers are the values before and after the modification. Bonds are judged by distance. A back bond joins two of the starting surface's atoms, other than H and terminal groups, and counts as broken once it's 25% longer or another atom has gone into it. ICOHP (more negative for a stronger covalent bond, and not a bond energy) and the bond order ICOBI come from our DFT code's own, still provisional projection, and compare only between bonds of the same elements. Bader's charges are left out where their basins are in doubt. Löwdin's depend on the projection, and show only trends.", "added_atoms": [{"atoms": "5 F, bonded to 1 H", "height_over_those_Å": -0.04, "Bader_charge_e": -0.77, "Löwdin_charge_e": -0.46, "F–H": {"length_Å": 0.963, "range_Å": [0.93, 1.02], "ICOHP_eV": -8.82, "ICOBI": 0.61}}, {"atoms": "1 F, bonded to 1 Ge", "height_over_those_Å": 1.61, "Bader_charge_e": -0.76, "Löwdin_charge_e": -0.46, "F–Ge": {"length_Å": 1.888, "ICOHP_eV": -4.83, "ICOBI": 0.47}}, {"atoms": "5 H, bonded to 1 F", "height_over_those_Å": 0.04, "Bader_charge_e": 0.75, "Löwdin_charge_e": 0.49, "H–F": {"length_Å": 0.963, "range_Å": [0.93, 1.02], "ICOHP_eV": -8.82, "ICOBI": 0.61}}, {"atoms": "1 H, bonded to 1 Ge", "height_over_those_Å": 1.25, "Bader_charge_e": -0.37, "Löwdin_charge_e": -0.09, "H–Ge": {"length_Å": 1.566, "ICOHP_eV": -5.67, "ICOBI": 0.82}}], "lowest_and_highest_added_atom_over_the_starting_top_Å": [-2.07, 2.4], "mean_distance_to_the_nearest_like_added_atom_Å": {"F": 2.47, "H": 2.65}, "the_surface's_atoms": [{"atoms": "1 Ge, bonded to 1 F of the added atoms", "rise_Å": 0.96, "Bader_charge_e": [0.31, 0.84], "change_of_Löwdin_charge_e": 0.47, "back_bonds_an_atom": {"before": 3.0, "kept": 2.0, "broken": 1.0}, "kept_back_bonds": {"to": "Ge", "length_Å": [2.431, 2.444], "ICOHP_eV": [-5.32, -5.41], "ICOBI": [0.921, 0.901]}}, {"atoms": "1 Ge, bonded to 1 H of the added atoms", "rise_Å": -0.09, "Bader_charge_e": [0.0, 0.28], "change_of_Löwdin_charge_e": 0.1, "back_bonds_an_atom": {"before": 4.0, "kept": 3.0, "broken": 1.0}, "kept_back_bonds": {"to": "Ge", "length_Å": [2.447, 2.441], "ICOHP_eV": [-5.27, -5.31], "ICOBI": [0.892, 0.903]}}], "broken_back_bonds_in_the_cell": 1, "held_by_hydrogen_bonds_alone": {"HF": 5}}, "levels_eV": {"about": "The edges are the highest filled and lowest empty levels on the mesh, from the vacuum over the top face. The whole slab's are often states of its untreated back, so the upper half's take only levels with a third or more of their weight above about the starting slab's middle, and can jump by 1 eV or more as a level crosses that share. They are a thin slab's, which may be surface states, and aren't the bulk's ionisation energy or electron affinity.", "edges": {"r²SCAN+rVV10": {"before": {"whole_slab": [-4.43, -3.41], "upper_half": [-4.43, -3.41]}, "after": {"whole_slab": [-5.07, -4.06], "upper_half": [-5.07, -4.06]}}, "HSE06": {"before": {"whole_slab": [-4.59, -3.19], "upper_half": [-4.59, -3.19]}, "after": {"whole_slab": [-5.25, -3.85], "upper_half": [-5.25, -3.85]}}}, "rise_of_the_vacuum_level_over_the_held_atoms'_potential": {"r²SCAN+rVV10": 0.63, "RPBE": 0.61, "rev-vdW-DF2": 0.61, "HSE06": 0.64}}, "other_structures": {"others_that_r²SCAN+rVV10_relaxed_to_within_0.01_to_0.2_eV_a_cell": 1, "some_with_other_sites_or_bonds (which needn't be the next lowest)": [{"r²SCAN+rVV10_energy_above_this_one_eV_a_cell": 0.35, "added_atoms": "3 F bonded to 1 Ge; 3 F bonded to 1 H; 3 H bonded to 1 F; 3 H bonded to 1 Ge. Broken bonds of the surface's own: 3."}, {"r²SCAN+rVV10_energy_above_this_one_eV_a_cell": 0.38, "added_atoms": "6 H bonded to 1 Ge; 3 F bonded to 1 Ge; 3 F bonded to 2 Ge. Broken bonds of the surface's own: 9. New ones: 3."}, {"r²SCAN+rVV10_energy_above_this_one_eV_a_cell": 0.56, "added_atoms": "6 H bonded to 1 Ge; 3 F bonded to 2 Ge; 2 F bonded to 1 Ge; 1 F bonded to 1 Ge, with at least one of those over 0.6 Å above it. Broken bonds of the surface's own: 9. New ones: 3."}]}, "structure": {"about": "Relaxed in r²SCAN+rVV10, in Cartesian Å, and without its 48 deepest atoms.", "cell": [[12.0, 0.0, 0.0], [0.0, 11.313, 0.0], [0.0, 0.0, 30.0]], "added": ["F 10.27 5.61 14.85", "H 10.11 4.13 14.60", "H 8.91 6.63 14.59", "F 11.94 1.67 14.55", "H 11.18 2.26 14.54", "F 9.97 3.19 14.44", "H 11.04 6.08 14.36", "H 1.34 2.46 14.32", "F 8.27 7.25 14.30", "F 2.12 2.93 14.08", "F 0.01 6.70 13.75", "H 0.00 9.03 10.38"], "others": ["H 11.98 9.08 12.80", "H 3.96 9.37 12.46", "H 5.99 6.21 12.46", "H 8.04 9.38 12.46", "H 10.00 0.54 12.45", "H 1.99 0.52 12.45", "H 4.07 3.73 12.44", "H 6.01 0.53 12.44", "H 7.95 3.71 12.44", "H 11.98 3.78 12.41", "H 2.50 5.85 12.37", "H 9.50 5.81 12.29", "Ge 11.99 7.70 12.15", "Ge 2.14 6.89 11.30", "Ge 9.86 6.90 11.26", "Ge 2.00 1.46 11.23", "Ge 8.01 8.48 11.22", "Ge 10.00 1.45 11.21", "Ge 4.01 2.82 11.21", "Ge 6.00 7.10 11.21", "Ge 3.98 8.48 11.20", "Ge 12.00 2.83 11.20", "Ge 7.99 2.82 11.19", "Ge 6.00 1.42 11.19", "Ge 2.01 0.04 9.24", "Ge 9.98 0.03 9.23", "Ge 6.00 5.67 9.23", "Ge 6.00 11.30 9.23", "Ge 8.01 9.89 9.23", "Ge 3.98 9.90 9.22", "Ge 4.01 4.23 9.22", "Ge 8.00 4.24 9.21", "Ge 2.00 5.64 9.21", "Ge 0.00 4.23 9.21", "Ge 10.01 5.64 9.18", "Ge 0.00 9.98 9.13"]}, "run_times": ["r²SCAN+rVV10 relaxation of the starting surface in our DFT code, with other functionals' single points (84 atoms): 1,181 s on 16 vCPUs (AMD EPYC).", "r²SCAN+rVV10 relaxations of a gas in our DFT code, with other functionals' single points, 2 runs (2 atoms): 582 to 1,851 s each on 8 vCPUs (AMD EPYC).", "relaxations with the treatment undone, on the learned potential PET-MAD-S (1.6): 38 s on 16 vCPUs (AMD EPYC 9755).", "r²SCAN+rVV10 relaxations of the surfaces that products leave behind, in our DFT code, with other functionals' single points, 2 runs (82 to 91 atoms): 1,580 to 8,724 s each on 16 vCPUs (AMD EPYC, AMD EPYC 9755).", "HSE06 single points in our DFT code, from r²SCAN+rVV10's states, 2 runs (84 to 96 atoms): 76 to 108 s each on one H100.", "a look for atoms to remove, on the learned potential PET-MAD-S (1.6), 2 runs: 17 to 91 s each on 16 vCPUs (AMD EPYC 9755, Intel Xeon).", "basin hopping on the learned potentials PET-MAD-XS and PET-MAD-S (1.6), 4 runs (96 atoms): 1,644 to 3,623 s each on 16 vCPUs (AMD EPYC, Intel Xeon).", "random changes to structures, with no calculation, 2 runs: 7 s each on 4 vCPUs (AMD EPYC).", "relaxations with a learned potential, and not DFT, 5 runs (96 atoms): 1 to 21 s each on one shared H100.", "r²SCAN+rVV10 relaxations of a coverage's candidates in our DFT code, with other functionals' single points, 2 runs (96 atoms): 5,892 to 11,161 s each on 16 vCPUs (AMD EPYC 9755, Intel Xeon)."]}